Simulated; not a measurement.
{"formula": "PdPtAu2", "space_group": "R3m", "property": "Bader charges", "method": {"name": "r²SCAN, with Bader's analysis of the density", "program": "our DFT code", "known_error": "In our tests on over 100 crystals, our DFT code's and VASP's mean charges of an element differed by 0.01 e in the median, and by about 0.3 e at most, in perchlorates, where our DFT code's match a calculation with all the electrons."}, "notes": ["A Bader charge is not an oxidation state: in a salt it's usually smaller, and in an alloy it also counts how the atoms share the space.", "Our own script averages the atoms' charges, and gives any maximum of the density on a bond between two like atoms of a non-metal or metalloid to those atoms.", "Electrons between the atoms, as in an electride, count as an atom's unless the density has a maximum there.", "The values leave out spin–orbit coupling."], "structure": {"cell": {"a": 2.822, "c": 28.309}, "sites": [["Pd", "3a", 0, 0, 0], ["Pt", "3a", 0, 0, 0.1672], ["Au", "3a", 0, 0, 0.4156], ["Au", "3a", 0, 0, 0.585]], "relaxed_in": "r²SCAN", "starting_structure": "a calculated one from the Alexandria database"}, "values": {"mean_charges_e": {"Pd": 0.05, "Pt": -0.07, "Au": 0.01}, "mean_basin_volumes_Å3": {"Pd": 15.2, "Pt": 16.8, "Au": 16.5}}, "ground_state": {"method": "r²SCAN", "program": "our DFT code", "energy_above_hull_meV_per_atom": 66, "magnetic_order": "none"}, "run_times": {"this_property": ["Our DFT code, r²SCAN single point with Bader charges (4 atoms, 3,456 k-points): 54 s on 4 vCPUs (Intel Xeon)."]}}